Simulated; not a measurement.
{"material": "amorphous Sm₀.₇B₀.₃O₁.₅ on Si", "family": "amorphous insulators on silicon, germanium and other cubic channels", "design": {"channel": "Si", "host": "Sm", "guest": "B", "share": 0.3, "nitrogen": 0}, "what": "one periodic stack of amorphous Sm₀.₇B₀.₃O₁.₅ and Si(001), with two interfaces", "formula": "Sm32B14O85Si88", "method": "A stack is periodic, with two abrupt interfaces on Si(001), and has no native oxide, interlayer, hydrogen or fixed charge. The insulator has just enough extra anions to take the electrons of the faces' cut bonds. The insulator was melted and quenched between the faces by the learned potential PET-MAD, with every mass set to 25 u, under restraints that keep the channel whole, its back bonds free of anions, the anions apart and the film unpolarised. Then r²SCAN relaxed it for up to about eight steps at one k-point, with the channel's inner planes held, and lined up the two sides by the potentials at their atoms. The insulator's edges are medians over 6 cells of the glass alone, which PET-MAD quenched and r²SCAN relaxed. They are from PBE0 with 1/ε∞ of exact exchange, in one snapshot of PET-MAD's zero-point and 300 K vibrations. The channel's edges are HSE06's at r²SCAN's lattice, with the valence edge raised as spin–orbit coupling raises r²SCAN's. The code is our DFT code, but for the channel's lattice and spin–orbit shift and the glass's ε∞, which are VASP's.", "check_against_measurements": {"summary": "This method failed its check, against internal photoemission from one group on 12 channels and photoemission from seven groups on silicon. Between channels, a change in the insulator's conduction edge over the channel's valence edge was 0.68 eV off (root mean square), where 0.5 was allowed and predicting no change gives 0.70. A change of insulator was 0.69 eV off for electrons, against 0.64, and 0.87 for holes, against 0.92. Without silica, both were about twice as far off as predicting no change. Against internal photoemission, the conduction edges of insulators other than silica lay 0.5 eV too low on silicon, on average, and 0.5 eV too high on germanium. Barriers for holes were 0.7 eV too high on average, and Al₂O₃'s and HfO₂'s on silicon 0.9 to 2.3 eV too high. Nine of the alloy channels weren't compared, SiGe among them. The channel's gap, which the barrier for electrons subtracts, is unchecked, as are the density, the permittivity and the bonds.", "properties": {}}, "known_limit": "Where our DFT code holds a lanthanide's 4f shell in the core, it uses pslibrary's PAW files with an added f projector. That projector was set by agreement with VASP, so a repeat in VASP isn't wholly independent.", "caveats": ["The potential feels no long-range field, and it sets where the ions near the interface end up, and so the interface's dipole. Melting eight pairs again in r²SCAN moved their mean barriers by up to 0.7 eV, and the standard errors leave that out.", "A stack has a gap if r²SCAN gives it over 0.3 eV at its one k-point. The others are averaged in, and the mean is unsound if they are the majority.", "The learned potential treated Sm as Y. DFT has Sm with its 4f shell in the core, so the edges leave out any 4f levels.", "By our own rule, a cell is partly crystallised if its cations' strongest Bragg peak is over half a perfect crystal's. Glassy ones have 0.15 to 0.4 of it, and some lie between.", "The hybrid's gaps of these glasses can miss those of real films by about 2 eV either way. Silica's is 9.9 eV against a measured 8.9 (Afanas'ev and Stesmans, 2000)."], "this_stack": {"electron_barrier_ev": 2.495, "hole_barrier_ev": 2.509, "r2scan_gap_at_one_k_point_ev": 1.199}, "mean_of_all_stacks": {"electron_barrier_ev": 2.114, "hole_barrier_ev": 2.889, "percent_with_a_gap": 100.0}, "partly_crystallised": false, "strongest_bragg_peak_of_the_cations": 0.162, "mean_atom_of_the_channel_faces": {"bonds_to_insulator_anions": 2.0, "bonds_to_insulator_cations": 0.0, "bonds_along_the_face": 0.0, "share_with_under_four_bonds": 0.0}, "largest_force_left_ev_angstrom": 0.153, "quench_ps": 13.8, "structure_from_learned_potential": {"lattice_angstrom": [[10.88, 0.0, 0.0], [0.0, 10.88, 0.0], [0.0, 0.0, 30.941]], "sites_fractional": [["Si", 0.9936, 0.9825, 0.4394], ["Si", 0.2758, 0.2613, 0.4317], ["Si", 0.0312, 0.5155, 0.4416], ["Si", 0.2219, 0.7443, 0.4433], ["Si", 0.5102, 0.0354, 0.4422], ["Si", 0.7328, 0.2297, 0.4376], ["Si", 0.4801, 0.4732, 0.4369], ["Si", 0.7789, 0.7644, 0.4435], ["Si", 0.1342, 0.3819, 0.3936], ["Si", 0.3822, 0.1227, 0.3899], ["Si", 0.1279, 0.8773, 0.3934], ["Si", 0.3688, 0.6273, 0.4004], ["Si", 0.6263, 0.3737, 0.3937], ["Si", 0.8793, 0.1236, 0.3971], ["Si", 0.6235, 0.8758, 0.4037], ["Si", 0.8765, 0.6177, 0.3984], ["Si", 0.0019, 0.2523, 0.3529], ["Si", 0.2506, 0.9999, 0.3499], ["Si", 0.9986, 0.7471, 0.3522], ["Si", 0.2546, 0.5071, 0.3506], ["Si", 0.5043, 0.252, 0.3489], ["Si", 0.7486, 0.9972, 0.3541], ["Si", 0.4999, 0.7516, 0.3562], ["Si", 0.7514, 0.5013, 0.3521], ["Si", 0.125, 0.125, 0.3077], ["Si", 0.375, 0.375, 0.3077], ["Si", 0.125, 0.625, 0.3077], ["Si", 0.375, 0.875, 0.3077], ["Si", 0.625, 0.125, 0.3077], ["Si", 0.875, 0.375, 0.3077], ["Si", 0.625, 0.625, 0.3077], ["Si", 0.875, 0.875, 0.3077], ["Si", 0.0, 0.0, 0.2637], ["Si", 0.25, 0.25, 0.2637], ["Si", 0.0, 0.5, 0.2637], ["Si", 0.25, 0.75, 0.2637], ["Si", 0.5, 0.0, 0.2637], ["Si", 0.75, 0.25, 0.2637], ["Si", 0.5, 0.5, 0.2637], ["Si", 0.75, 0.75, 0.2637], ["Si", 0.125, 0.375, 0.2198], ["Si", 0.375, 0.125, 0.2198], ["Si", 0.125, 0.875, 0.2198], ["Si", 0.375, 0.625, 0.2198], ["Si", 0.625, 0.375, 0.2198], ["Si", 0.875, 0.125, 0.2198], ["Si", 0.625, 0.875, 0.2198], ["Si", 0.875, 0.625, 0.2198], ["Si", 0.0, 0.25, 0.1758], ["Si", 0.25, 0.0, 0.1758], ["Si", 0.0, 0.75, 0.1758], ["Si", 0.25, 0.5, 0.1758], ["Si", 0.5, 0.25, 0.1758], ["Si", 0.75, 0.0, 0.1758], ["Si", 0.5, 0.75, 0.1758], ["Si", 0.75, 0.5, 0.1758], ["Si", 0.125, 0.125, 0.1319], ["Si", 0.375, 0.375, 0.1319], ["Si", 0.125, 0.625, 0.1319], ["Si", 0.375, 0.875, 0.1319], ["Si", 0.625, 0.125, 0.1319], ["Si", 0.875, 0.375, 0.1319], ["Si", 0.625, 0.625, 0.1319], ["Si", 0.875, 0.875, 0.1319], ["Si", 0.0002, 0.9991, 0.0864], ["Si", 0.2493, 0.2516, 0.0882], ["Si", 0.0009, 0.4997, 0.0877], ["Si", 0.2501, 0.7506, 0.0851], ["Si", 0.4958, 0.0039, 0.0865], ["Si", 0.7492, 0.2516, 0.0849], ["Si", 0.5021, 0.4993, 0.0873], ["Si", 0.7485, 0.7517, 0.089], ["Si", 0.1359, 0.3856, 0.0435], ["Si", 0.3654, 0.1266, 0.0417], ["Si", 0.1151, 0.8665, 0.0395], ["Si", 0.387, 0.6304, 0.0423], ["Si", 0.6197, 0.3749, 0.0395], ["Si", 0.8829, 0.1315, 0.0409], ["Si", 0.6336, 0.8862, 0.045], ["Si", 0.8689, 0.6203, 0.0458], ["Si", 0.0307, 0.2481, 0.9994], ["Si", 0.2125, 0.0224, 0.9993], ["Si", 0.9637, 0.7517, 0.9963], ["Si", 0.2782, 0.4924, 0.9972], ["Si", 0.4695, 0.2685, 0.9966], ["Si", 0.7792, 0.9825, 0.9982], ["Si", 0.5339, 0.7458, 0.0005], ["Si", 0.7302, 0.5233, 0.9977], ["O", 0.5116, 0.4314, 0.5579], ["O", 0.759, 0.2494, 0.8153], ["O", 0.4897, 0.3852, 0.6749], ["O", 0.3737, 0.381, 0.9841], ["B", 0.9417, 0.7602, 0.7256], ["O", 0.6047, 0.1376, 0.5656], ["O", 0.5937, 0.9178, 0.5749], ["O", 0.2018, 0.7513, 0.6227], ["O", 0.3315, 0.1232, 0.6676], ["O", 0.1474, 0.3551, 0.6757], ["O", 0.7342, 0.0342, 0.9532], ["Sm", 0.1352, 0.4568, 0.7427], ["Sm", 0.5128, 0.5803, 0.8176], ["O", 0.0834, 0.2368, 0.8427], ["Sm", 0.9815, 0.7906, 0.5143], ["O", 0.0534, 0.9931, 0.4875], ["B", 0.0533, 0.2698, 0.6772], ["Sm", 0.9441, 0.4842, 0.5732], ["O", 0.5586, 0.0438, 0.6343], ["B", 0.2008, 0.9004, 0.9196], ["O", 0.2664, 0.5728, 0.7008], ["Sm", 0.2722, 0.0913, 0.7397], ["O", 0.8446, 0.5615, 0.8709], ["O", 0.9069, 0.2721, 0.5502], ["B", 0.2084, 0.5841, 0.8355], ["O", 0.4823, 0.7986, 0.9554], ["O", 0.109, 0.5615, 0.8623], ["O", 0.5, 0.7327, 0.5481], ["O", 0.0676, 0.6478, 0.5508], ["O", 0.4493, 0.1644, 0.75], ["O", 0.9656, 0.4568, 0.7776], ["O", 0.499, 0.636, 0.7499], ["O", 0.3308, 0.2287, 0.5481], ["O", 0.9937, 0.5717, 0.6329], ["O", 0.2386, 0.8084, 0.4911], ["O", 0.6744, 0.7583, 0.8122], ["O", 0.3274, 0.5851, 0.8497], ["Sm", 0.5544, 0.1928, 0.8123], ["Sm", 0.5212, 0.8325, 0.7543], ["Sm", 0.9621, 0.6257, 0.8142], ["O", 0.043, 0.1869, 0.6436], ["Sm", 0.961, 0.0876, 0.5842], ["O", 0.0417, 0.6868, 0.7164], ["O", 0.5829, 0.6002, 0.8893], ["B", 0.1685, 0.2062, 0.8121], ["O", 0.6441, 0.6464, 0.984], ["O", 0.1819, 0.6071, 0.7919], ["O", 0.0089, 0.3132, 0.9525], ["O", 0.3837, 0.3573, 0.4553], ["Sm", 0.312, 0.9295, 0.8365], ["Sm", 0.5111, 0.2501, 0.5224], ["O", 0.801, 0.7464, 0.6072], ["O", 0.3324, 0.9032, 0.767], ["O", 0.2544, 0.9663, 0.9523], ["O", 0.7928, 0.4412, 0.5224], ["Sm", 0.9563, 0.0373, 0.6978], ["Sm", 0.5679, 0.0484, 0.9136], ["Sm", 0.8309, 0.9291, 0.8101], ["B", 0.7859, 0.1998, 0.8584], ["B", 0.73, 0.6467, 0.6205], ["B", 0.6002, 0.8124, 0.843], ["Sm", 0.9975, 0.1568, 0.901], ["O", 0.1683, 0.0661, 0.5824], ["O", 0.5109, 0.2031, 0.9534], ["O", 0.1751, 0.2736, 0.7737], ["B", 0.8314, 0.3231, 0.5196], ["O", 0.8652, 0.8619, 0.9839], ["O", 0.931, 0.0504, 0.7664], ["O", 0.9822, 0.8939, 0.5693], ["O", 0.8887, 0.872, 0.4484], ["B", 0.491, 0.8489, 0.563], ["O", 0.1372, 0.3893, 0.5842], ["O", 0.0833, 0.9318, 0.9034], ["O", 0.8593, 0.0861, 0.8575], ["O", 0.7036, 0.147, 0.7216], ["O", 0.2381, 0.5575, 0.9524], ["B", 0.4068, 0.4958, 0.5655], ["Sm", 0.7012, 0.8848, 0.6478], ["Sm", 0.1838, 0.5349, 0.6376], ["O", 0.8976, 0.7698, 0.7669], ["O", 0.373, 0.8985, 0.5696], ["Sm", 0.3869, 0.6592, 0.9146], ["O", 0.1073, 0.646, 0.4522], ["Sm", 0.5261, 0.2014, 0.6862], ["O", 0.8618, 0.2945, 0.8834], ["O", 0.3717, 0.5518, 0.6039], ["O", 0.7437, 0.5423, 0.5969], ["O", 0.7833, 0.4864, 0.9502], ["Sm", 0.2286, 0.7601, 0.7285], ["O", 0.4364, 0.0368, 0.4874], ["O", 0.6653, 0.1924, 0.879], ["O", 0.326, 0.5194, 0.5309], ["O", 0.6415, 0.6727, 0.6511], ["O", 0.9698, 0.6759, 0.9508], ["O", 0.0263, 0.4444, 0.4871], ["Sm", 0.6496, 0.5861, 0.5331], ["O", 0.2304, 0.0993, 0.8122], ["Sm", 0.3072, 0.9258, 0.6427], ["O", 0.6539, 0.9345, 0.7142], ["Sm", 0.9319, 0.2522, 0.7842], ["O", 0.9849, 0.2515, 0.713], ["Sm", 0.1961, 0.3719, 0.5185], ["O", 0.652, 0.8694, 0.8779], ["O", 0.4758, 0.7989, 0.8345], ["Sm", 0.2745, 0.7074, 0.5562], ["Sm", 0.9909, 0.4974, 0.9182], ["O", 0.1067, 0.8491, 0.8312], ["O", 0.8946, 0.8318, 0.6921], ["O", 0.6119, 0.146, 0.4528], ["O", 0.4019, 0.8087, 0.6883], ["B", 0.5816, 0.0417, 0.5912], ["Sm", 0.9947, 0.7707, 0.6285], ["O", 0.56, 0.525, 0.4753], ["Sm", 0.4738, 0.5764, 0.681], ["O", 0.2696, 0.8177, 0.8983], ["B", 0.6749, 0.0387, 0.7397], ["O", 0.9186, 0.8131, 0.8673], ["O", 0.7881, 0.2525, 0.4855], ["Sm", 0.2383, 0.2268, 0.6155], ["O", 0.555, 0.3943, 0.8303], ["O", 0.4528, 0.0626, 0.8559], ["O", 0.1123, 0.1272, 0.9815], ["O", 0.2073, 0.2015, 0.4732], ["O", 0.7782, 0.7173, 0.4936], ["O", 0.1537, 0.9456, 0.6958], ["B", 0.0368, 0.8585, 0.8662], ["O", 0.6534, 0.0143, 0.7836], ["Sm", 0.688, 0.4087, 0.8845], ["Sm", 0.2504, 0.0343, 0.5183], ["Sm", 0.7593, 0.7104, 0.9091], ["O", 0.8534, 0.0118, 0.6361]]}, "structure_after_r2scan": {"lattice_angstrom": [[10.88, 0.0, 0.0], [0.0, 10.88, 0.0], [0.0, 0.0, 30.941]], "sites_fractional": [["Si", 0.9864, 0.9874, 0.4377], ["Si", 0.2662, 0.261, 0.4306], ["Si", 0.0168, 0.5168, 0.4405], ["Si", 0.2129, 0.7432, 0.4427], ["Si", 0.5046, 0.032, 0.4415], ["Si", 0.7265, 0.2227, 0.4357], ["Si", 0.4731, 0.4697, 0.4357], ["Si", 0.775, 0.7679, 0.4401], ["Si", 0.1251, 0.3826, 0.3938], ["Si", 0.3771, 0.1223, 0.39], ["Si", 0.1226, 0.8783, 0.3932], ["Si", 0.3666, 0.6302, 0.4011], ["Si", 0.623, 0.3733, 0.3936], ["Si", 0.8733, 0.1233, 0.3943], ["Si", 0.6191, 0.8774, 0.4023], ["Si", 0.8719, 0.6207, 0.3962], ["Si", 0.9995, 0.2517, 0.3518], ["Si", 0.2486, 0.998, 0.3497], ["Si", 0.9978, 0.7469, 0.3512], ["Si", 0.2522, 0.5058, 0.3514], ["Si", 0.5019, 0.2499, 0.3488], ["Si", 0.746, 0.9947, 0.3526], ["Si", 0.4981, 0.7507, 0.3553], ["Si", 0.7489, 0.4993, 0.3513], ["Si", 0.125, 0.125, 0.3077], ["Si", 0.375, 0.375, 0.3077], ["Si", 0.125, 0.625, 0.3077], ["Si", 0.375, 0.875, 0.3077], ["Si", 0.625, 0.125, 0.3077], ["Si", 0.875, 0.375, 0.3077], ["Si", 0.625, 0.625, 0.3077], ["Si", 0.875, 0.875, 0.3077], ["Si", 0.0, 0.0, 0.2637], ["Si", 0.25, 0.25, 0.2637], ["Si", 0.0, 0.5, 0.2637], ["Si", 0.25, 0.75, 0.2637], ["Si", 0.5, 0.0, 0.2637], ["Si", 0.75, 0.25, 0.2637], ["Si", 0.5, 0.5, 0.2637], ["Si", 0.75, 0.75, 0.2637], ["Si", 0.125, 0.375, 0.2198], ["Si", 0.375, 0.125, 0.2198], ["Si", 0.125, 0.875, 0.2198], ["Si", 0.375, 0.625, 0.2198], ["Si", 0.625, 0.375, 0.2198], ["Si", 0.875, 0.125, 0.2198], ["Si", 0.625, 0.875, 0.2198], ["Si", 0.875, 0.625, 0.2198], ["Si", 0.0, 0.25, 0.1758], ["Si", 0.25, 0.0, 0.1758], ["Si", 0.0, 0.75, 0.1758], ["Si", 0.25, 0.5, 0.1758], ["Si", 0.5, 0.25, 0.1758], ["Si", 0.75, 0.0, 0.1758], ["Si", 0.5, 0.75, 0.1758], ["Si", 0.75, 0.5, 0.1758], ["Si", 0.125, 0.125, 0.1319], ["Si", 0.375, 0.375, 0.1319], ["Si", 0.125, 0.625, 0.1319], ["Si", 0.375, 0.875, 0.1319], ["Si", 0.625, 0.125, 0.1319], ["Si", 0.875, 0.375, 0.1319], ["Si", 0.625, 0.625, 0.1319], ["Si", 0.875, 0.875, 0.1319], ["Si", 0.0022, 0.9963, 0.0883], ["Si", 0.2538, 0.2476, 0.0888], ["Si", 0.0014, 0.4991, 0.0893], ["Si", 0.2509, 0.7496, 0.0861], ["Si", 0.4978, 0.0035, 0.0868], ["Si", 0.7489, 0.2508, 0.0873], ["Si", 0.4999, 0.5012, 0.0881], ["Si", 0.748, 0.7535, 0.0894], ["Si", 0.1342, 0.3801, 0.0471], ["Si", 0.3731, 0.1263, 0.0409], ["Si", 0.1183, 0.8658, 0.0416], ["Si", 0.3822, 0.6292, 0.042], ["Si", 0.6222, 0.376, 0.0435], ["Si", 0.8816, 0.1281, 0.0458], ["Si", 0.6335, 0.8883, 0.0443], ["Si", 0.8717, 0.6219, 0.0486], ["Si", 0.0263, 0.2411, 0.0058], ["Si", 0.2163, 0.0213, 0.0024], ["Si", 0.9675, 0.7513, 0.9998], ["Si", 0.2722, 0.4806, 0.0009], ["Si", 0.4805, 0.2748, 0.9984], ["Si", 0.7874, 0.985, 0.9999], ["Si", 0.5336, 0.7442, 0.0019], ["Si", 0.7323, 0.5233, 0.0031], ["O", 0.5024, 0.4517, 0.5669], ["O", 0.7409, 0.2173, 0.8146], ["O", 0.4416, 0.3601, 0.6631], ["O", 0.3789, 0.3818, 0.9857], ["B", 0.9136, 0.7573, 0.7239], ["O", 0.6039, 0.1509, 0.561], ["O", 0.58, 0.9313, 0.5675], ["O", 0.1824, 0.7531, 0.6281], ["O", 0.32, 0.123, 0.6751], ["O", 0.1482, 0.3519, 0.6773], ["O", 0.7625, 0.0461, 0.9535], ["Sm", 0.1512, 0.4292, 0.7504], ["Sm", 0.5248, 0.5589, 0.8199], ["O", 0.0878, 0.2107, 0.8608], ["Sm", 0.9793, 0.7943, 0.5128], ["O", 0.0425, 0.0032, 0.486], ["B", 0.0657, 0.259, 0.684], ["Sm", 0.923, 0.4802, 0.5707], ["O", 0.5259, 0.0547, 0.6257], ["B", 0.1994, 0.8922, 0.9257], ["O", 0.2585, 0.5636, 0.704], ["Sm", 0.2439, 0.0907, 0.7455], ["O", 0.857, 0.5454, 0.8769], ["O", 0.9091, 0.2669, 0.5468], ["B", 0.2089, 0.5869, 0.8359], ["O", 0.4885, 0.7975, 0.9557], ["O", 0.1179, 0.5544, 0.8642], ["O", 0.4875, 0.7397, 0.5467], ["O", 0.0569, 0.6386, 0.5501], ["O", 0.4382, 0.1616, 0.7533], ["O", 0.9681, 0.4384, 0.7809], ["O", 0.5114, 0.6125, 0.7485], ["O", 0.3353, 0.2474, 0.5456], ["O", 0.9596, 0.577, 0.6315], ["O", 0.2195, 0.8081, 0.4906], ["O", 0.6931, 0.7086, 0.8306], ["O", 0.3299, 0.597, 0.8487], ["Sm", 0.5327, 0.1711, 0.8186], ["Sm", 0.5058, 0.8199, 0.7496], ["Sm", 0.9542, 0.6114, 0.8172], ["O", 0.008, 0.1959, 0.6523], ["Sm", 0.9775, 0.099, 0.5868], ["O", 0.0135, 0.695, 0.7078], ["O", 0.5674, 0.5721, 0.8978], ["B", 0.1766, 0.1926, 0.8298], ["O", 0.6426, 0.6423, 0.9886], ["O", 0.1758, 0.6103, 0.7929], ["O", 0.9841, 0.2999, 0.9599], ["O", 0.3722, 0.3592, 0.4522], ["Sm", 0.305, 0.899, 0.8398], ["Sm", 0.5218, 0.2922, 0.5203], ["O", 0.7821, 0.7495, 0.5982], ["O", 0.3162, 0.8939, 0.7672], ["O", 0.2593, 0.9659, 0.9553], ["O", 0.7474, 0.4027, 0.527], ["Sm", 0.9342, 0.0442, 0.7021], ["Sm", 0.5575, 0.0193, 0.9225], ["Sm", 0.8362, 0.914, 0.8133], ["B", 0.7684, 0.1791, 0.8589], ["B", 0.7186, 0.6512, 0.6172], ["B", 0.6078, 0.7924, 0.8463], ["Sm", 0.9617, 0.1278, 0.915], ["O", 0.188, 0.0865, 0.5909], ["O", 0.5404, 0.2298, 0.9536], ["O", 0.1944, 0.2786, 0.7972], ["B", 0.8196, 0.3038, 0.5182], ["O", 0.8695, 0.8619, 0.988], ["O", 0.9513, 0.0391, 0.7742], ["O", 0.0234, 0.8999, 0.5688], ["O", 0.8814, 0.8768, 0.4471], ["B", 0.4773, 0.8579, 0.5591], ["O", 0.1272, 0.3868, 0.5864], ["O", 0.0801, 0.9199, 0.9116], ["O", 0.8534, 0.0738, 0.8585], ["O", 0.7296, 0.1208, 0.7206], ["O", 0.2168, 0.5313, 0.9557], ["B", 0.3927, 0.5081, 0.5689], ["Sm", 0.679, 0.8931, 0.6417], ["Sm", 0.1517, 0.5398, 0.6411], ["O", 0.8833, 0.752, 0.7666], ["O", 0.3608, 0.9039, 0.5685], ["Sm", 0.3781, 0.6352, 0.9204], ["O", 0.1034, 0.6399, 0.4521], ["Sm", 0.5172, 0.1869, 0.6882], ["O", 0.8395, 0.2777, 0.8826], ["O", 0.3465, 0.5602, 0.6064], ["O", 0.7279, 0.5415, 0.5968], ["O", 0.7827, 0.4812, 0.9561], ["Sm", 0.2061, 0.7564, 0.726], ["O", 0.4273, 0.0111, 0.4847], ["O", 0.6543, 0.1576, 0.8814], ["O", 0.3204, 0.5256, 0.5322], ["O", 0.6349, 0.6799, 0.6493], ["O", 0.979, 0.6723, 0.9559], ["O", 0.9943, 0.4521, 0.4866], ["Sm", 0.6383, 0.5973, 0.5324], ["O", 0.2308, 0.0828, 0.8223], ["Sm", 0.2907, 0.9395, 0.6417], ["O", 0.5946, 0.9609, 0.7053], ["Sm", 0.9396, 0.2355, 0.8018], ["O", 0.0499, 0.2243, 0.7269], ["Sm", 0.1813, 0.3802, 0.5178], ["O", 0.6454, 0.863, 0.8803], ["O", 0.4924, 0.7896, 0.8282], ["Sm", 0.254, 0.7141, 0.5586], ["Sm", 0.0042, 0.4875, 0.9236], ["O", 0.0882, 0.8372, 0.8383], ["O", 0.8513, 0.8363, 0.6959], ["O", 0.6045, 0.1445, 0.4532], ["O", 0.3896, 0.7929, 0.6872], ["B", 0.5651, 0.0553, 0.5835], ["Sm", 0.9737, 0.7859, 0.6317], ["O", 0.5471, 0.4945, 0.4794], ["Sm", 0.4603, 0.5673, 0.6776], ["O", 0.2625, 0.8019, 0.9064], ["B", 0.667, 0.0222, 0.7358], ["O", 0.908, 0.8107, 0.8783], ["O", 0.8015, 0.2385, 0.4806], ["Sm", 0.2808, 0.261, 0.6189], ["O", 0.5362, 0.3669, 0.842], ["O", 0.441, 0.0347, 0.866], ["O", 0.1123, 0.1241, 0.9871], ["O", 0.1998, 0.2042, 0.4729], ["O", 0.771, 0.7152, 0.4897], ["O", 0.1325, 0.9452, 0.6954], ["B", 0.0265, 0.8483, 0.8754], ["O", 0.6579, 0.9763, 0.7775], ["Sm", 0.6542, 0.3655, 0.9038], ["Sm", 0.2459, 0.0403, 0.5195], ["Sm", 0.7528, 0.6876, 0.911], ["O", 0.8561, 0.9929, 0.6316]]}, "definitions": "The barrier for holes is the channel's valence edge less the insulator's, and that for electrons is the insulator's conduction edge less the channel's. By our own rule, the glass's valence edge passes over one filled level for every 20 anions, which in oxides usually puts it 0.2 to 0.7 eV under the highest, and with nitrogen can put it further. Its conduction edge passes over up to as many empty levels that are spread over fewer than ten atoms.", "run_times": ["r²SCAN and HSE06 on the channel's crystal in our DFT code (8 atoms): 26 s on 16 vCPUs (Intel Xeon).", "melt, quench and vibrations of the glass with PET-MAD, 6 runs (100 atoms): 1,105 to 3,260 s each on 4 vCPUs (AMD EPYC, Intel Xeon).", "r²SCAN relaxation of the glass in our DFT code, 6 runs (100 atoms): 294 to 645 s each on 16 vCPUs (AMD EPYC, Intel Xeon).", "levels of the glass in our DFT code, once with HSE06 and twice with dielectric-dependent PBE0, 6 runs (100 atoms): 169 to 279 s each on 16 vCPUs (AMD EPYC, Intel Xeon).", "melt and quench of the insulator on the channel with PET-MAD, 10 runs (219 atoms): 625 to 1,197 s each on 16 vCPUs (AMD EPYC, Intel Xeon).", "r²SCAN relaxation of the stack in our DFT code, 10 runs (219 atoms): 126 to 310 s each on 16 vCPUs (AMD EPYC, Intel Xeon)."]}